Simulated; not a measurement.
{"formula": "Na3Pa2ZrTe6", "space_group": "C2/m", "property": "band gap", "method": {"name": "HSE06, without phonons or spin–orbit coupling", "program": "dft", "known_error": "We have no test on such magnets, and in our tests on four magnetic dioxides of actinides HSE06 missed the measured gap by 0.3 eV on average."}, "notes": ["Whether the gap is direct is judged in the zone of the magnetic cell, which is twice as large as the crystal's primitive cell and folds its bands.", "HSE06 with spin–orbit coupling isn't set up here for magnets.", "Spin–orbit coupling, which is left out, splits a partly filled f shell, and may change this gap markedly.", "The remaining notes are on the crystal's structure and ground state.", "Few compounds of Pa have been made, so a missing competing phase is likelier than usual.", "A partly filled 5f shell has several states in r²SCAN, and a calculation can end in one that is up to 0.1 eV per atom above the lowest, with another gap and another ranking of the magnetic orders. In our tests, r²SCAN's volumes for metals with moments on uranium, plutonium or americium ran from 6% too small to 15% too large.", "The ground state's moments on protactinium are the spins alone, without the orbital moments that spin–orbit coupling brings. The real moments on protactinium, and their order, may be quite different, and in many such metals they vanish.", "DFT can miss strong correlation in the 5f bands of protactinium, so the real states at the Fermi level may be quite different.", "r²SCAN+rVV10 can give a metal moments that are too large, or that the real one lacks, and can choose the wrong order."], "caution": "Some of these results are doubtful; see the notes after them.", "values": {"band_gap_eV": 0.23, "gap_type": "indirect", "least_direct_gap_eV": 0.37, "band_gap_with_spin_orbit_eV": null}, "structure": {"cell": {"a": 7.413, "b": 12.702, "c": 8.067, "beta": 107.54}, "sites": [["Na", "2a", 0, 0, 0], ["Na", "4g", 0, 0.328, 0], ["Pa", "4h", 0, 0.1624, 0.5], ["Zr", "2d", 0, 0.5, 0.5], ["Te", "4i", 0.2621, 0, 0.7433], ["Te", "8j", 0.2389, 0.3381, 0.737]], "relaxed_in": "r²SCAN+rVV10", "starting_structure": "a calculated one from the Alexandria database"}, "ground_state": {"method": "r²SCAN+rVV10", "program": "dft", "energy_above_hull_meV_per_atom": 38, "band_gap_eV": 0.0, "band_gap_with_spin_orbit_eV": 0.0, "magnetic_order": "antiferromagnetic", "kind_of_order_is_decided_in_this_method": false}, "notes_on_the_results": {"notes": ["HSE06's state is the lower of two that were found with the d or f orbitals filled differently, by 16 meV per atom.", "The remaining notes are on the crystal's structure and ground state.", "The magnetic order is undecided, since the lowest states are too close to rank with confidence."]}, "run_times": {"this_property": ["HSE06 single point with band energies, 3 runs (24 atoms, 12 k-points, bands at 7 k-points, spin-polarised): 90 min to 4.8 h each on 32 vCPUs (Intel Xeon), summing to 10 h.", "PBEsol+U single point, 6 runs (24 atoms, 4 k-points, spin-polarised): 42 s to 15 min each on 4 vCPUs (Intel Xeon), summing to 47 min.", "PBEsol+U search for the lowest filling of the orbitals (24 atoms, 4 k-points, spin-polarised, light settings): 5.6 min on 4 vCPUs (Intel Xeon).", "Together these used 334 vCPU-hours."]}}